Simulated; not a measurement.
{"formula": "Rb2Sn(PO4)2", "space_group": "P-3", "property": "relaxed structure and formation energy", "method": {"name": "r²SCAN", "program": "dft", "known_error": "On oxides and halides in our tests, it missed measured formation enthalpies by 0.07 eV per atom and volumes by 1% on average. Its competing phases and elements may have used any of our builds. Put on one zero, their energies agreed within 0.13 meV per atom in nine of ten, but about one magnetic run in fifty ended in another state."}, "notes": ["A learned potential took the relaxation's first steps, and DFT finished it. No distortion of lower symmetry was looked for, except any that an order of spins or orbitals brings, so the crystal may be unstable against one.", "The values with spin–orbit coupling rest on a further run, with no atom moved. All the others leave it out.", "The hull is built from a list of measured and predicted phases of these elements, in the same method. Most of those were relaxed by a learned potential and then loosely by DFT, which in a few left the potential's cell as it was.", "A label such as O1 counts that element's sites, in the structure's order.", "The formation energy is relative to bcc Rb, grey Sn, black P (measured enthalpies usually start from red P or else from white P, which lies higher) and O₂ molecules.", "Our list of phases has no other structure of this formula, so none was compared.", "The gap in r²SCAN is typically 20 to 30% too narrow, by our tests."], "structure": {"cell": {"a": 5.064, "c": 9.452}, "sites": [["Rb", "2d", "1/3", "2/3", 0.3574], ["Sn", "1a", 0, 0, 0], ["P", "2d", "1/3", "2/3", 0.82], ["O", "2d", "1/3", "2/3", 0.6594], ["O", "6g", 0.0715, 0.3566, 0.8733]], "relaxed_in": "r²SCAN", "before_relaxation": {"source": "a calculated one from the Open Quantum Materials Database", "space_group": "P-3", "cell": {"a": 5.065, "c": 9.236}, "sites": [["Rb", "2d", "1/3", "2/3", 0.3583], ["Sn", "1a", 0, 0, 0], ["P", "2d", "1/3", "2/3", 0.815], ["O", "2d", "1/3", "2/3", 0.6503], ["O", "6g", 0.0677, 0.3563, 0.8694]]}}, "values": {"formation_energy_eV_per_atom": -2.35, "energy_above_hull_meV_per_atom": 0, "cohesive_energy_eV_per_atom": 4.98, "band_gap_eV": 4.74, "gap_is_direct": true, "least_direct_gap_eV": 4.74, "density_g_per_cm3": 3.79, "volume_Å3_per_atom": 16.15, "magnetic_order": "none", "formation_energy_with_spin_orbit_eV_per_atom": -2.348, "band_gap_with_spin_orbit_eV": 4.73, "least_direct_gap_with_spin_orbit_eV": 4.73, "dimensions_of_bonding": 3, "is_polar": false, "nearest_neighbours_Å": {"P–O": 1.52, "Sn–O": 2.04, "Rb–O": 2.85}, "neighbours": {"Rb": "7 O (1 at 2.85, 3 at 2.93 and 3 at 2.95 Å)", "Sn": "6 O at 2.04 Å [SnO₆ octahedron]", "P": "4 O (1 at 1.52 and 3 at 1.55 Å)", "O1": "1 P at 1.52 Å and 4 Rb (1 at 2.85 and 3 at 2.93 Å)", "O2": "1 P at 1.55 Å, 1 Sn at 2.04 Å (P–O–Sn 140°) and 1 Rb at 2.95 Å"}, "shortest_distances_of_other_pairs_Å": {"Rb–Rb": 3.98}, "lowest_mixture_of_other_formulas": [{"formula": "RbSnO(PO4)", "space_group": "Pna2_1", "share_of_atoms": 0.615, "formation_energy_eV_per_atom": -2.269, "structure_is_by_analogy": true}, {"formula": "RbPO3", "space_group": "P2_1/c", "share_of_atoms": 0.385, "formation_energy_eV_per_atom": -2.446, "structure_is_from": "the Materials Project"}], "energy_above_that_mixture_meV_per_atom": -13}, "notes_on_the_results": {"notes": ["Through its 6 O, Sn shares corners with 6 P. Through its 4 O, P shares corners with 3 Sn. That count leaves out Rb.", "The relaxed crystal is itself among the listed phases, one from OQMD.", "No moments survive from a start with parallel spins.", "The band gap is direct, at Γ. The valence bands are as high at A, to within 0.01 eV."]}, "run_times": {"relaxation_and_ground_state": ["The learned potential PET-MAD, first guess at the structure, which DFT may not use (13 atoms): 10 s on 4 vCPUs (AMD EPYC).", "r²SCAN single point, 3 runs (13 atoms): from 7 s (36 k-points) to 11 s (48 k-points, spin-polarised) on 4 vCPUs, summing to 27 s.", "r²SCAN relaxation (13 atoms, 48 k-points, 5 steps): 12 s on 4 vCPUs (Intel Xeon).", "r²SCAN single point with band energies, 2 runs (13 atoms, 48 k-points): 8 s (bands at 7 k-points) and 9 s (bands at 73 k-points) on 4 vCPUs.", "r²SCAN+SOC single point with band energies (13 atoms, 36 k-points, bands at 8 k-points): 4 s on 16 vCPUs (AMD EPYC).", "Together these used 5.5 vCPU-minutes."]}}